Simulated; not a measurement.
{"material": "Na(110) on NiSi(011) (MnP structure)", "family": "metal films on silicides and a germanide", "design": {"metal": "Na(110)", "substrate": "NiSi(011)"}, "interface": "Na(110) on NiSi(011) (MnP structure)", "metal_structure": "bcc", "model": "A clean film on a clean face, at 0 K. It is strained to a common cell with at least six of its atoms to a layer, and never to a smaller one or a multiple of that, even where the two lattices match, so it usually meets the face at many different sites. The work of adhesion is the work to part them, or twice the metal's surface energy if that is less. The contact angle follows from it by the Young–Dupré equation.", "method": "r²SCAN+rVV10 with PAW at 450 eV, in the DFT code. The learned potential PET-MAD searched for the face's reconstruction and the film's placing, and DFT relaxed the lowest that it found, with the ceramic's lower half held and the film's outer layers rigid. There is no dipole correction. Each material's crystal and surface energy, and an insulator's band edges, were calculated once beforehand, and aren't among this design's timed runs.", "check_against_measurements": {"summary": "No measurement of wetting was found for these crystals, so the values are unchecked. On insulating oxides and halides, the same method's changes were 0.73 J/m² off, against 0.84 for predicting none.", "properties": {}}, "caution": "Some of these results are doubtful; see the notes after them.", "work_of_adhesion_J_per_m2": 0.53, "work_to_part_J_per_m2": 1.53, "work_to_part_before_sides_relax_J_per_m2": 1.67, "work_to_part_by_PET_MAD_J_per_m2": 1.37, "given_back_as_sides_relax_J_per_m2": {"film": 0.1, "ceramic": 0.04}, "contact_angle_degrees": 0, "metal_surface_energy_J_per_m2": 0.26, "ceramic_surface_energy_mean_of_both_faces_J_per_m2": 1.97, "first_layer_above_highest_ceramic_atom_angstrom": 1.83, "first_layer_to_nearest_ceramic_atom": {"Na–Si": {"least_angstrom": 2.89, "mean_angstrom": 2.99, "film_atoms": 8, "film_atoms_near_the_least": 8, "near_means_within_angstrom": 0.35}, "Na–Ni": {"least_angstrom": 2.74, "mean_angstrom": 3.03, "film_atoms": 8, "film_atoms_near_the_least": 5, "near_means_within_angstrom": 0.35}}, "in_the_top_angstrom_of_a_cell_of_the_bare_face": "2 Si and 4 Ni", "area_angstrom2": 99.2, "film_principal_strains": [0.0506, -0.058], "angle_as_laid_between_film_shortest_in_plane_bond_and_face_shortest_repeat_degrees": 0.0, "k_mesh": [3, 2, 1], "crystals": ["NiSi is indexed in Pnma, with a = 5.106 Å, b = 3.337 Å, c = 5.549 Å, as DFT relaxed it. It started from the Crystallography Open Database's entry 2300558, which PET-MAD relaxed first."], "structure_relaxed_by_PET_MAD": {"cell_angstrom": [[5.106, 6.475, 0.0], [-10.213, 6.475, 0.0], [0.0, 0.0, 29.494]], "elements": ["Si", "Si", "Si", "Si", "Si", "Si", "Ni", "Ni", "Ni", "Ni", "Ni", "Ni", "Ni", "Ni", "Ni", "Ni", "Ni", "Ni", "Si", "Si", "Si", "Si", "Si", "Si", "Si", "Si", "Si", "Si", "Si", "Si", "Ni", "Ni", "Ni", "Ni", "Ni", "Ni", "Ni", "Ni", "Ni", "Ni", "Ni", "Ni", "Si", "Si", "Si", "Si", "Si", "Si", "Si", "Si", "Si", "Si", "Si", "Si", "Ni", "Ni", "Ni", "Ni", "Ni", "Ni", "Ni", "Ni", "Ni", "Ni", "Ni", "Ni", "Si", "Si", "Si", "Si", "Si", "Si", "Na", "Na", "Na", "Na", "Na", "Na", "Na", "Na", "Na", "Na", "Na", "Na", "Na", "Na", "Na", "Na", "Na", "Na", "Na", "Na", "Na", "Na", "Na", "Na", "Na", "Na", "Na", "Na", "Na", "Na", "Na", "Na"], "positions_angstrom": [[-1.682, 9.286, 5.5], [-6.788, 9.286, 5.5], [-1.682, 2.811, 5.5], [-5.974, 6.049, 5.501], [4.239, 6.049, 5.501], [-0.868, 6.049, 5.501], [-5.103, 7.994, 6.281], [0.003, 1.52, 6.281], [0.003, 7.994, 6.281], [-2.553, 11.231, 6.278], [2.553, 4.756, 6.278], [-2.553, 4.756, 6.278], [-5.17, 4.122, 6.485], [-5.17, 10.596, 6.485], [-0.064, 4.122, 6.485], [-2.487, 7.359, 6.486], [-7.593, 7.359, 6.486], [2.62, 7.359, 6.486], [-9.283, 6.051, 7.211], [0.93, 6.051, 7.211], [-4.177, 6.051, 7.211], [-3.479, 9.289, 7.211], [1.627, 2.815, 7.211], [-3.479, 2.815, 7.211], [-6.713, 4.282, 8.248], [-6.713, 10.757, 8.248], [-1.606, 4.282, 8.248], [-0.946, 7.519, 8.248], [-6.053, 7.519, 8.248], [-0.946, 1.044, 8.248], [-5.066, 9.448, 8.989], [0.041, 2.973, 8.989], [0.041, 9.448, 8.989], [-7.7, 6.211, 8.989], [2.513, 6.211, 8.989], [-2.594, 6.211, 8.989], [-5.144, 5.65, 9.337], [-5.156, 12.127, 9.328], [-0.048, 5.655, 9.35], [-2.507, 8.888, 9.341], [-7.618, 8.892, 9.323], [-2.503, 2.423, 9.323], [-4.153, 7.565, 10.091], [-9.278, 7.575, 10.046], [0.952, 7.58, 10.036], [-3.497, 10.811, 10.042], [1.589, 4.325, 10.098], [-3.5, 4.329, 10.097], [-0.894, 9.026, 11.149], [-6.029, 9.019, 11.126], [-0.915, 2.576, 11.126], [-6.742, 5.774, 11.134], [3.448, 5.778, 11.122], [-1.65, 5.786, 11.16], [-5.044, 10.959, 11.765], [0.066, 4.5, 11.885], [-5.033, 4.491, 11.853], [-2.618, 7.739, 11.849], [-7.74, 7.714, 11.76], [2.49, 7.733, 11.786], [-2.566, 10.304, 11.996], [2.549, 3.838, 12.064], [-2.55, 3.849, 12.077], [0.027, 7.072, 11.981], [-5.124, 7.082, 12.059], [-0.008, 0.59, 12.006], [-4.254, 9.066, 12.916], [0.85, 2.538, 12.883], [0.882, 9.025, 12.953], [-8.553, 5.794, 12.898], [1.714, 5.843, 12.938], [-3.427, 5.836, 12.944], [-6.634, 14.327, 14.426], [-5.827, 11.126, 14.49], [-11.521, 17.287, 14.506], [-11.156, 13.69, 14.53], [-9.456, 10.746, 15.194], [-2.032, 14.391, 14.492], [-14.282, 14.024, 15.357], [-8.087, 17.087, 15.223], [-5.628, 15.7, 18.105], [-4.042, 12.632, 17.45], [-10.632, 18.922, 18.119], [-9.507, 15.627, 18.015], [-7.934, 12.572, 17.902], [-6.746, 9.309, 17.983], [-13.17, 15.854, 18.104], [-11.888, 12.519, 18.082], [-6.924, 14.25, 21.018], [-5.648, 11.013, 21.018], [-12.031, 17.488, 21.018], [-10.754, 14.25, 21.018], [-9.478, 11.013, 21.018], [-3.094, 14.25, 21.018], [-14.584, 14.25, 21.018], [-8.201, 17.488, 21.018], [-5.648, 15.869, 23.994], [-4.371, 12.632, 23.994], [-10.754, 19.106, 23.994], [-9.478, 15.869, 23.994], [-8.201, 12.632, 23.994], [-6.924, 9.394, 23.994], [-13.307, 15.869, 23.994], [-12.031, 12.632, 23.994]]}, "structure_relaxed_by_DFT": {"cell_angstrom": [[5.106, 6.475, 0.0], [-10.213, 6.475, 0.0], [0.0, 0.0, 29.494]], "elements": ["Si", "Si", "Si", "Si", "Si", "Si", "Ni", "Ni", "Ni", "Ni", "Ni", "Ni", "Ni", "Ni", "Ni", "Ni", "Ni", "Ni", "Si", "Si", "Si", "Si", "Si", "Si", "Si", "Si", "Si", "Si", "Si", "Si", "Ni", "Ni", "Ni", "Ni", "Ni", "Ni", "Ni", "Ni", "Ni", "Ni", "Ni", "Ni", "Si", "Si", "Si", "Si", "Si", "Si", "Si", "Si", "Si", "Si", "Si", "Si", "Ni", "Ni", "Ni", "Ni", "Ni", "Ni", "Ni", "Ni", "Ni", "Ni", "Ni", "Ni", "Si", "Si", "Si", "Si", "Si", "Si", "Na", "Na", "Na", "Na", "Na", "Na", "Na", "Na", "Na", "Na", "Na", "Na", "Na", "Na", "Na", "Na", "Na", "Na", "Na", "Na", "Na", "Na", "Na", "Na", "Na", "Na", "Na", "Na", "Na", "Na", "Na", "Na"], "positions_angstrom": [[-1.682, 9.286, 5.5], [-6.788, 9.286, 5.5], [-1.682, 2.811, 5.5], [-5.974, 6.049, 5.501], [4.239, 6.049, 5.501], [-0.868, 6.049, 5.501], [-5.103, 7.994, 6.281], [0.003, 1.52, 6.281], [0.003, 7.994, 6.281], [-2.553, 11.231, 6.278], [2.553, 4.756, 6.278], [-2.553, 4.756, 6.278], [-5.17, 4.122, 6.485], [-5.17, 10.596, 6.485], [-0.064, 4.122, 6.485], [-2.487, 7.359, 6.486], [-7.593, 7.359, 6.486], [2.62, 7.359, 6.486], [-9.283, 6.051, 7.211], [0.93, 6.051, 7.211], [-4.177, 6.051, 7.211], [-3.479, 9.289, 7.211], [1.627, 2.815, 7.211], [-3.479, 2.815, 7.211], [-6.713, 4.282, 8.248], [-6.713, 10.757, 8.248], [-1.606, 4.282, 8.248], [-0.946, 7.519, 8.248], [-6.053, 7.519, 8.248], [-0.946, 1.044, 8.248], [-5.066, 9.448, 8.989], [0.041, 2.973, 8.989], [0.041, 9.448, 8.989], [-7.7, 6.211, 8.989], [2.513, 6.211, 8.989], [-2.594, 6.211, 8.989], [-5.146, 5.641, 9.317], [-5.159, 12.117, 9.312], [-0.051, 5.644, 9.328], [-2.503, 8.881, 9.327], [-7.616, 8.884, 9.305], [-2.5, 2.413, 9.31], [-4.141, 7.556, 10.089], [-9.274, 7.566, 10.035], [0.953, 7.571, 10.027], [-3.502, 10.803, 10.038], [1.578, 4.315, 10.095], [-3.505, 4.319, 10.088], [-0.891, 9.018, 11.151], [-6.027, 9.011, 11.125], [-0.908, 2.569, 11.129], [-6.743, 5.765, 11.138], [3.445, 5.764, 11.122], [-1.651, 5.784, 11.157], [-5.044, 10.949, 11.76], [0.068, 4.491, 11.885], [-5.03, 4.482, 11.838], [-2.614, 7.733, 11.855], [-7.74, 7.702, 11.74], [2.496, 7.72, 11.761], [-2.57, 10.299, 11.98], [2.544, 3.833, 12.047], [-2.553, 3.844, 12.056], [0.03, 7.063, 11.963], [-5.116, 7.075, 12.037], [-0.007, 0.58, 11.979], [-4.24, 9.056, 12.908], [0.876, 2.514, 12.87], [0.907, 9.006, 12.932], [-8.57, 5.782, 12.898], [1.696, 5.837, 12.931], [-3.441, 5.82, 12.934], [-6.634, 14.342, 14.405], [-5.885, 11.137, 14.455], [-11.519, 17.255, 14.494], [-11.09, 13.636, 14.542], [-9.394, 10.698, 15.21], [-1.95, 14.369, 14.444], [-14.229, 14.003, 15.352], [-8.083, 17.079, 15.233], [-5.634, 15.699, 18.093], [-4.034, 12.664, 17.315], [-10.612, 18.905, 18.091], [-9.546, 15.589, 17.947], [-7.907, 12.57, 17.852], [-6.743, 9.285, 17.946], [-13.194, 15.87, 18.075], [-11.886, 12.521, 18.062], [-6.923, 14.249, 21.008], [-5.647, 11.012, 21.008], [-12.03, 17.487, 21.008], [-10.753, 14.249, 21.008], [-9.476, 11.012, 21.008], [-3.093, 14.249, 21.008], [-14.583, 14.249, 21.008], [-8.2, 17.487, 21.008], [-5.646, 15.868, 23.985], [-4.37, 12.63, 23.985], [-10.753, 19.105, 23.985], [-9.476, 15.868, 23.985], [-8.2, 12.63, 23.985], [-6.923, 9.393, 23.985], [-13.306, 15.868, 23.985], [-12.03, 12.63, 23.985]]}, "work_of_adhesion_is_capped": "The calculated work to part is larger than the metal's own work of cohesion, so the work of adhesion is the latter. The work to part is the interface's, and a margin of under about 0.1 J/m² doesn't settle which would break first.", "notes_on_the_results": {"warnings": ["The first layer's atoms have moved sideways against one another by 0.5 Å in rms, so that layer has turned or rearranged under the rest of the film, and the results are for that structure. In PET-MAD this placing takes 1.37 J/m² to part, against a median of 1.37 for all 16."]}, "run_times": ["search of a film's placings with PET-MAD (104 atoms): 81 s on 16 vCPUs (AMD EPYC).", "r²SCAN+rVV10 relaxation of a slab, 5 runs (32 to 104 atoms): 15 to 184 s each on 16 vCPUs (AMD EPYC)."]}